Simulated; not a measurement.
{"film": "amorphous In–Ga–Zn oxide (In:Ga:Zn = 2:1:1)", "defect": "an oxygen vacancy", "method": "Plane-wave PAW DFT in VASP 6.6.1, with the potentials In_d, Ga_d_GW, Zn, O and H, at 450 eV, in a periodic amorphous cell of about 72 metal atoms, made self-consistent at the one k-point (¼, ¼, ¼). Each run begins with a rough one in PBEsol, which in a charged cell gives a BRMIX warning, as it starts from neutral atoms. Every run is a single point at a structure that r²SCAN relaxed in our DFT code, in a cell that a learned potential had quenched. A defect's structure is a minimum from a search about one site. It needn't be the lowest there, nor its charge the stable one. The cell has one defect for about 100 O, and a uniform background cancels any charge. Its O are matched to the perfect film's by the least movement, which also names any vacant site, and a distance from the defect is from the nearest of that site and its H. r²SCAN and LAK are meta-GGAs, and HSE06 is a screened hybrid. A shift is a core electron's binding energy, as XPS sees it, less its element's mean in the perfect cell. An initial-state shift has no hole, and is that of the depth of r²SCAN's 1s level, for the metals too. A shift with the hole comes from the cost in total energy of taking an electron from one atom's O 1s, In 3d, Ga 2p or Zn 2p shell and out of the cell, while the valence electrons relax, without spin, and the atoms and the other core electrons are held. That cost less the 1s level's depth is set against its mean over eight O, or two atoms of that metal, drawn at random from the perfect cell, and the difference is added to the initial-state shift. A defect's cell is aligned with the perfect one on the levels of the half of the atoms that lie furthest from the defect. The atoms described are any hydroxyl's O, the nearest metal to any H on metal and, where electrons are trapped, the nearby metal or pair of metals whose spheres gain most s electrons in r²SCAN. Beside an H, those must also match the metals that hold the electrons in our DFT code. If that leaves no O or no metal, the most changed one is added, which is that within 4 Å whose 1s level the defect moves most, up or down. In, Ga and Zn count as bonded to O within 2.65, 2.35 and 2.5 Å, and to H within 2.45, 2.2 and 2.25, and H to O within 1.3.", "film's_making": "The film is modelled by 8 cubic, periodic and stoichiometric cells of 171 atoms, with no surface and no hydrogen of their own. A learned potential cooled each from a melt, at 10 K/ps from 1,900 to 700 K, at no pressure. r²SCAN relaxed the cells to zero pressure, though a cube keeps a shear stress of about 1 GPa, and aged them: it put a vacancy (neutral, and +2) or a proton at each O, or a hydride beside each metal atom, relaxed, undid that and relaxed again, and kept any form that was over 0.04 eV lower with no O–O or metal–metal bond. A wider search can still find lower ones. A sputtered or ALD film isn't made so, and its structure may differ.", "known_errors": "An initial-state shift can have the wrong sign beside a defect: in our first 450 or so defects, r²SCAN's hole added 0.4 to 1.0 eV at a hydroxyl, and took 0.3 to 1.0 eV from a metal with trapped electrons, 0.2 ± 0.1 from a hydride's metal and 0.1 ± 0.2 from an O beside a vacancy. Beside a charged defect that was alone, with no free carriers, the shifts would be roughly 0.2 eV higher for each positive charge and lower for each negative one, which can be 100% of them, and that isn't added. The few drawn atoms leave the zero of the shifts with a hole unsure by about 0.04 eV, or 8% of a shift of 0.5 eV. In five defects' cells, a cutoff of 600 eV or four k-points moved r²SCAN's shifts by at most 0.01 eV, or 2% of their mean size. Between gases, such shifts were within about 5% of those of PySCF with all electrons, though each metal had only two or three gases. No larger cell was tried, and no second code has repeated a film.", "lab_check": "Against hydroxyls' measured O 1s shifts in eight crystalline hydroxides and oxyhydroxides, r²SCAN's were 14% (0.16 eV) off on average, mostly too small, which passes our bar of 25%. LAK's and HSE06's were 12% off. In amorphous InGaZnO₄, ZnGa₂O₄ and ZnAl₂O₄, seven separations of O 1s from a metal's line, less the same in that metal's own oxide, were 92% (0.23 eV) off in r²SCAN, which misses that bar, though the sources themselves scatter by 0.1 to 0.3 eV. The shifts of metal–metal bonds in GaSe and InSe had the right sign and were 33% too small, but are too few for a test. No shift at a vacancy or a hydride was checked.", "series": "XPS shifts: oxygen vacancies in amorphous In–Ga–Zn oxide (In:Ga:Zn = 2:1:1)", "cell": {"name": "cell 4, site 159", "atoms_with_no_defect": "In36 Ga18 Zn18 O99", "side_Å": 13.0, "film's_density_g/cm³": 6.1}, "charge": "+2", "metals_about_the_vacant_site_in_the_perfect_film": "In3Zn", "atoms_within_4_Å_of_the_defect_or_described_below,_by_their_numbers_in_this_cell,_xyz_in_Å": "the vacant site: 0.00 0.00 0.00; Zn 67: 1.05 -0.70 1.66; O 93: 0.38 -2.11 0.57; In 20: -1.79 1.33 0.04; O 83: 0.33 -0.50 -2.31; O 165: 2.52 -0.32 0.45; O 138: -2.58 -0.56 -0.56; In 34: 2.16 -0.88 -1.53; In 17: -1.51 -2.44 -0.15; O 86: -0.44 2.83 0.80; O 142: -1.52 1.35 -2.17; Ga 49: 0.24 1.32 -2.78; O 87: -2.12 0.91 2.12; O 152: 1.42 2.35 -1.83; O 120: 0.06 -0.48 3.29; In 4: -1.93 -0.66 -2.82; Zn 59: 3.27 1.35 0.87; O 148: -2.49 -2.23 1.63; Ga 44: 1.27 -3.64 -0.05; O 153: -1.96 -2.74 -2.13", "about_this_form": ["The film doesn't go back once this defect is undone, so its changes include a lasting rearrangement."], "atoms": [{"line": "O 1s of atom 120", "is": "the most changed O within 4 Å", "neighbours_(and_how_many_O_each_metal_has)": "Zn at 1.92 Å (4 O), Zn at 2.08 Å (4 O), In at 2.14 Å (5 O), In at 2.15 Å (5 O)", "from_the_defect_Å": 3.33, "in_the_perfect_film": "Zn at 2.00 Å (5 O), Zn at 2.03 Å (4 O), In at 2.11 Å (5 O), In at 2.19 Å (5 O)", "moved_from_there_Å": 0.07, "initial-state_shift_in_r²SCAN_eV": 0.44, "of_which_the_change_from_the_perfect_film_eV": 0.56, "shift_with_the_hole_eV": {"r²SCAN": 0.38, "LAK": 0.36, "HSE06": 0.38}}, {"line": "Zn 2p of atom 67", "is": "the most changed metal within 4 Å", "neighbours": "O at 1.91, 1.92, 1.94 and 2.04 Å; nearest metal Zn at 2.86 Å", "from_the_defect_Å": 2.08, "in_the_perfect_film": "O at 1.97, 2.00, 2.04, 2.05 and 2.09 Å; nearest metal Zn at 2.90 Å", "moved_from_there_Å": 0.14, "initial-state_shift_in_r²SCAN_eV": 0.48, "of_which_the_change_from_the_perfect_film_eV": 0.77, "shift_with_the_hole_eV": {"r²SCAN": 0.43, "LAK": 0.43, "HSE06": 0.47}}], "other_atoms_within_4_Å": {"columns": "the atom (and its neighbours), its distance from the defect in Å, its initial-state shift in r²SCAN, and the change in that from the perfect film, in eV", "rows": ["O 93 (InGaZn) 2.22 0.16 0.28", "In 20 (5 O) 2.23 0.04 0.14", "O 83 (In2Ga) 2.38 -0.15 0.04", "O 165 (In2Zn2) 2.58 0.49 0.41", "O 138 (In4) 2.70 0.20 0.31", "In 34 (4 O, was 5 O) 2.79 0.27 0.06", "In 17 (5 O) 2.87 0.30 0.15", "O 86 (In3, was In4) 2.98 -0.13 -0.16", "O 142 (In2GaZn) 2.98 0.07 -0.13", "Ga 49 (4 O) 3.09 -0.20 -0.37", "O 87 (In3) 3.13 -0.19 0.07", "O 152 (In2Ga) 3.30 0.33 0.03", "In 4 (6 O) 3.48 -0.04 0.14", "Zn 59 (4 O) 3.64 -0.06 -0.07", "O 148 (In2Ga, was In3Ga) 3.72 0.25 -0.03", "Ga 44 (4 O) 3.85 0.32 0.42", "O 153 (In4) 3.99 0.41 0.08"]}, "initial-state_shifts_in_r²SCAN_of_the_cell's_98_O": {"mean_change_from_the_perfect_film_of_the_11_within_4_Å_eV": 0.13, "greatest_eV": {"here": 0.81, "at_the_same_sites_in_the_perfect_film": 0.82}, "number_over_+0.8_eV": {"here": 1, "at_the_same_sites_in_the_perfect_film": 1}}, "rough_addition_to_the_shifts_beside_the_defect_if_it_were_alone,_with_no_background_or_free_carriers,_as_a_point_charge_in_the_film's_calculated_static_permittivity_eV": 0.37, "mean_seconds_for_one_hole_on_16_vCPUs,_with_the_last_two_starting_from_r²SCAN's_orbitals": {"the start in PBEsol": 254, "r²SCAN": 446, "LAK": 612, "HSE06": 2849}, "run_times": ["r²SCAN ground state, with core levels and field gradients, in VASP, 2 runs (170 to 171 atoms): 772 to 924 s each on 16 vCPUs (AMD EPYC, Intel Xeon).", "single points with a core hole in r²SCAN, then LAK, then HSE06, in VASP, 2 runs (170 atoms): 3,873 to 4,452 s each on 16 vCPUs (AMD EPYC, Intel Xeon).", "LAK ground state, with core levels and field gradients, in VASP (170 atoms): 873 s on 16 vCPUs (AMD EPYC).", "HSE06 ground state, with core levels and field gradients, in VASP (170 atoms): 3,785 s on 16 vCPUs (Intel Xeon)."]}